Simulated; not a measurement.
{"series": "Pt at the interfaces of Rh (fcc)", "what_changes": "the other material or the faces that meet", "about": "These values are gathered from the members' own records, and the series may have further members that aren't given here. A pair of members is compared in the methods that have both. The methods disagree on it if two put it in opposite orders, each by more than any stated margin, and it's otherwise too close to tell if one is within that margin. Signs are counted likewise. A percentage is null where the mean size is within the margin. Agreement between methods doesn't show that they're right.", "quantities": [{"quantity": "segregation energy, in eV: the guest's lowest form at the interface less its lowest in the bulk, so negative where it's bound", "methods_and_checks": ["r²SCAN relaxations, from a learned potential's search, with the other methods as single points on those structures, scaled to their own lattices. They're at 0 K, with one guest in a small periodic cell. In our tests on 6 cases at interfaces, twice the area moved the lowest segregation energy by 0.04 eV on average (8% of the mean size, and at most 0.11 eV), and the change in the work of separation by 0.07 eV on average (8% of the mean size, and at most 0.18 eV). Harder searches on other potentials found a form over 0.05 eV lower, in the bulk or at the interface, in none of 20 random cases, and on the faces in 4 of 20. None of those tests had a compound wire or SiO2. Too few measurements could be compared to pass or fail our segregation energies at interfaces. Against the only one, a loosely measured enthalpy at Al's interface with Al₂O₃, r²SCAN bound the guest too weakly, by 57% of the measured size."], "members": [{"member": "coincidence interface of Rh(111) with Al-terminated α-Al2O3(0001)", "note": "In r²SCAN, at the interface, the cell without the guest is magnetic, which may be an artefact.", "r²SCAN": 0.02, "PBEsol": 0.02, "RPBE": -0.02}, {"member": "coincidence interface of Rh(111) with O-terminated α-quartz SiO2(0001)", "r²SCAN": -0.14, "PBEsol": -0.14, "RPBE": -0.17}], "agreement": {"margin": 0.05, "all methods": {"on_each_member's_sign": {"agree": 1, "disagree": 0, "too_close_to_tell": 1}, "on_each_pair's_order": {"agree": 1, "disagree": 0}}, "PBEsol against r²SCAN": {"on_each_member's_sign": {"agree": 1, "disagree": 0, "too_close_to_tell": 1}, "on_each_pair's_order": {"agree": 1, "disagree": 0}, "mean_difference": 0.0, "mean_absolute_difference_as_percent_of_the_mean_size": 0.0, "mean_absolute_difference_in_changes_between_members_as_percent_of_their_mean_size": 0.0}, "RPBE against r²SCAN": {"on_each_member's_sign": {"agree": 1, "disagree": 0, "too_close_to_tell": 1}, "on_each_pair's_order": {"agree": 1, "disagree": 0}, "mean_difference": -0.035, "mean_absolute_difference_as_percent_of_the_mean_size": 43.8, "mean_absolute_difference_in_changes_between_members_as_percent_of_their_mean_size": 6.3}}}]}